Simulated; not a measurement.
{"material": "amorphous Al₆₀Y₄₀ oxide", "family": "amorphous high-κ oxides", "design": {"base": "Al", "second": "Y", "second_percent": 40, "third": null, "third_percent": 0, "fourth": null, "fourth_percent": 0, "nitrogen": 0}, "nominal_atomic_percent": {"Al": 24.0, "O": 60.0, "Y": 16.0}, "method": "One cell of this glass, which learned potentials quenched from the melt and DFT then relaxed. One cell's values scatter about the glass's. Springs kept the hot anions from pairing. So fast a quench leaves more disorder than a real glass has, and the composition may really crystallise or unmix. VASP then calculated the cells in r²SCAN+rVV10 at one k-point, without spin. A cell counts as relaxed if no force is over 0.15 eV/Å. A learned potential proposes how the ions follow a strain or a field, and directions in which it slides are pinned. That can leave one cell's modulus a fifth too high. The moduli are Voigt's averages, an upper bound. Neighbours are counted within 1.32 times the cation's usual distance to its three nearest anions, and their means are over the cations. The mean bond length averages each kind of bond's median. The formation energy is from the elements' crystals and molecules, whose runs had their own cutoff and k-meshes, with no correction. The electrons' responses are plain r²SCAN's. The spectrum is of independent electrons on a finer mesh, with the empty bands raised by HSE06's shift. Tauc's line is fitted where α is 30,000 to 200,000 per cm, and no gap is given where it ends well below the cells' lowest transitions. The index is at 633 nm, from ε∞ in a finite field, with that spectrum's dispersion.", "check_against_measurements": {"summary": "Against measurements on dense films and bulk glasses of oxides and oxynitrides, this method's mean error, and its root-mean-square error in a change, were: density 1% low and 5% (45 cases); Young's modulus 18% low and 21% (29 cases); index 1% high and 3% (34 cases); dielectric constant κ 3% low and 37% (76 cases); Tauc gap 13% low and 23% (31 cases, and 1 with no value). Over amorphous materials of all sorts, they were 1% high and 2% for 50 bond lengths, and 1% high and 13% for 53 coordination numbers. No formation energy or thermal conductivity was compared.", "properties": {"density": {"bar": "met", "least_change_taken_as_resolved": "12%"}, "Young's modulus": {"bar": "missed, with an error in a change of 21% (23% among films), against a bar of 11% and 64% for predicting no change", "least_change_taken_as_resolved": "26%"}, "refractive index": {"bar": "missed, with an error in a change of 4.1% among films, against a bar of 3.5% and 19% for predicting no change", "least_change_taken_as_resolved": "7%"}, "dielectric constant κ": {"bar": "missed, with an error in a change of 37% (45% among films), against a bar of 15% and 90% for predicting no change", "least_change_taken_as_resolved": "57%"}, "Tauc gap": {"bar": "missed, with an error in a change of 23%, against a bar of 9% and 39% for predicting no change", "least_change_taken_as_resolved": "26%"}, "mean bond length": {"bar": "missed, with an error in a change of 2.7% among films, against a bar of 2% and 22% for predicting no change", "least_change_taken_as_resolved": "4%"}, "mean coordination number": {"bar": "missed, with an error in a change of 13% (15% among films), against a bar of 10% and 69% for predicting no change", "least_change_taken_as_resolved": "17%"}}}, "atoms_in_the_cell": {"Al": 24, "O": 60, "Y": 16}, "density_g_per_cm3": 3.973, "youngs_modulus_gpa": 123.275, "mean_coordination": 5.15, "mean_bond_length_angstrom": 2.05, "formation_energy_ev_per_atom": -3.474, "bulk_modulus_gpa": 96.365, "shear_modulus_gpa": 47.9, "failures": [], "structure_from_the_learned_potential": {"cubic_cell_side_angstrom": 10.817, "positions_angstrom": {"Al": [[6.391, 3.545, 5.109], [4.001, 3.585, 3.325], [8.364, 0.406, 1.964], [10.147, 5.909, 2.928], [2.006, 5.683, 1.235], [3.297, 0.336, 8.88], [2.275, 5.65, 3.975], [9.576, 6.635, 10.668], [0.273, 4.634, 9.35], [2.627, 4.545, 6.372], [9.496, 3.951, 5.164], [5.014, 0.599, 6.291], [6.916, 0.247, 9.973], [6.838, 6.571, 9.202], [2.592, 1.563, 5.024], [7.565, 8.63, 0.794], [7.165, 8.776, 3.689], [9.804, 8.931, 3.506], [1.03, 2.751, 7.249], [7.572, 5.502, 7.046], [0.268, 8.439, 9.227], [5.154, 8.806, 9.951], [6.357, 2.992, 2.079], [2.453, 8.67, 7.28]], "O": [[5.976, 7.543, 3.846], [6.319, 5.032, 5.973], [3.596, 4.635, 4.774], [5.624, 1.061, 10.81], [10.783, 7.848, 0.066], [1.355, 4.33, 7.967], [10.09, 7.203, 4.113], [9.566, 5.645, 1.268], [7.909, 7.284, 10.464], [7.07, 3.685, 0.656], [7.586, 1.543, 9.048], [5.786, 8.653, 0.833], [9.986, 8.702, 7.826], [3.879, 8.429, 6.374], [9.744, 1.179, 1.136], [7.147, 4.861, 8.676], [1.705, 7.601, 8.478], [3.322, 4.87, 2.195], [5.847, 3.988, 3.477], [1.07, 5.87, 2.678], [6.313, 10.285, 5.998], [6.692, 10.374, 2.992], [7.232, 7.154, 7.54], [4.194, 4.128, 10.171], [4.665, 0.945, 7.965], [1.528, 4.931, 10.569], [2.54, 2.707, 6.379], [1.182, 8.616, 5.962], [2.244, 10.359, 7.675], [5.686, 2.019, 5.453], [8.427, 9.022, 4.927], [3.759, 0.264, 5.067], [9.645, 4.312, 3.488], [3.725, 9.785, 10.039], [2.872, 7.085, 0.638], [10.079, 6.035, 9.092], [2.295, 0.514, 1.371], [10.589, 2.972, 6.063], [5.188, 7.09, 9.51], [9.129, 5.269, 6.316], [1.337, 5.481, 5.488], [0.777, 2.839, 1.272], [8.052, 2.964, 5.473], [0.181, 1.469, 8.051], [0.715, 10.004, 9.906], [8.889, 0.415, 6.661], [7.676, 1.956, 2.604], [3.234, 7.107, 3.988], [1.166, 0.526, 4.889], [2.57, 2.493, 3.558], [3.594, 9.169, 2.387], [2.466, 1.692, 9.655], [10.007, 3.29, 9.71], [7.915, 10.32, 0.448], [0.683, 9.324, 2.869], [3.729, 5.552, 7.248], [9.396, 10.782, 3.375], [6.528, 9.568, 9.114], [4.677, 2.373, 2.051], [8.378, 8.384, 2.345]], "Y": [[0.18, 10.528, 6.71], [0.66, 1.073, 2.736], [4.726, 0.078, 1.743], [8.958, 2.356, 7.677], [2.592, 9.267, 4.374], [2.87, 2.812, 0.642], [5.97, 3.082, 9.672], [9.316, 3.395, 1.208], [4.81, 6.67, 5.616], [4.537, 7.241, 2.175], [10.679, 6.898, 6.349], [0.379, 1.264, 10.255], [7.774, 9.296, 7.195], [7.673, 0.734, 4.785], [1.8, 9.142, 0.881], [3.262, 5.89, 9.301]]}}, "structure_relaxed_by_dft": {"cubic_cell_side_angstrom": 10.819, "positions_angstrom": {"Al": [[6.392, 3.553, 5.106], [4.011, 3.585, 3.334], [8.364, 0.4, 1.968], [10.148, 5.908, 2.931], [2.004, 5.683, 1.234], [3.297, 0.33, 8.874], [2.28, 5.638, 3.963], [9.576, 6.637, 10.668], [0.272, 4.637, 9.353], [2.63, 4.541, 6.372], [9.503, 3.946, 5.167], [5.013, 0.599, 6.28], [6.903, 0.247, 9.978], [6.84, 6.583, 9.195], [2.592, 1.562, 5.021], [7.565, 8.632, 0.796], [7.176, 8.775, 3.703], [9.812, 8.924, 3.508], [1.029, 2.741, 7.251], [7.578, 5.509, 7.043], [0.263, 8.451, 9.229], [5.145, 8.8, 9.953], [6.362, 3.0, 2.084], [2.451, 8.677, 7.282]], "O": [[5.976, 7.551, 3.849], [6.32, 5.036, 5.976], [3.603, 4.63, 4.779], [5.609, 1.061, 10.817], [10.775, 7.857, 0.063], [1.347, 4.324, 7.966], [10.091, 7.199, 4.12], [9.565, 5.65, 1.27], [7.91, 7.29, 10.463], [7.073, 3.695, 0.661], [7.59, 1.544, 9.066], [5.784, 8.657, 0.83], [9.982, 8.71, 7.826], [3.883, 8.432, 6.384], [9.748, 1.18, 1.144], [7.143, 4.871, 8.674], [1.695, 7.606, 8.475], [3.311, 4.871, 2.211], [5.855, 4.0, 3.475], [1.066, 5.87, 2.676], [6.319, 10.296, 5.98], [6.712, 10.374, 2.989], [7.236, 7.163, 7.535], [4.195, 4.129, 10.189], [4.665, 0.935, 7.955], [1.526, 4.937, 10.567], [2.537, 2.704, 6.377], [1.181, 8.616, 5.96], [2.235, 10.367, 7.666], [5.67, 2.031, 5.446], [8.444, 9.03, 4.934], [3.76, 0.261, 5.055], [9.657, 4.303, 3.488], [3.708, 9.769, 10.02], [2.879, 7.084, 0.642], [10.078, 6.035, 9.091], [2.304, 0.519, 1.375], [10.589, 2.961, 6.065], [5.188, 7.088, 9.51], [9.138, 5.264, 6.318], [1.343, 5.478, 5.483], [0.78, 2.844, 1.279], [8.05, 2.967, 5.47], [0.172, 1.462, 8.054], [0.718, 10.012, 9.909], [8.881, 0.422, 6.668], [7.673, 1.954, 2.599], [3.235, 7.104, 3.989], [1.166, 0.532, 4.885], [2.584, 2.492, 3.557], [3.6, 9.173, 2.388], [2.469, 1.685, 9.655], [10.013, 3.291, 9.719], [7.912, 10.325, 0.448], [0.687, 9.32, 2.869], [3.726, 5.554, 7.251], [9.408, 10.781, 3.375], [6.518, 9.569, 9.119], [4.685, 2.378, 2.059], [8.384, 8.391, 2.345]], "Y": [[0.168, 10.529, 6.695], [0.658, 1.072, 2.735], [4.739, 0.085, 1.775], [8.959, 2.358, 7.689], [2.587, 9.262, 4.363], [2.876, 2.797, 0.651], [5.975, 3.098, 9.681], [9.327, 3.394, 1.208], [4.809, 6.674, 5.618], [4.544, 7.242, 2.18], [10.691, 6.893, 6.371], [0.38, 1.264, 10.259], [7.77, 9.308, 7.198], [7.689, 0.739, 4.786], [1.814, 9.148, 0.877], [3.257, 5.885, 9.304]]}}, "run_times": ["melt and quench on the learned potential PET-MAD-S 1.6 (with VASP's single points, to correct its pressure), 6 runs (100 atoms): 3,763 to 8,430 s each on 4 vCPUs (AMD EPYC, Intel Xeon).", "r²SCAN+rVV10 relaxation in VASP, 6 runs (100 atoms): 219 to 526 s each on 16 vCPUs (AMD EPYC, Intel Xeon).", "r²SCAN response to a field in VASP, 4 runs (100 atoms): 1,096 to 1,952 s each on 16 vCPUs (AMD EPYC, Intel Xeon).", "r²SCAN+rVV10 force constants in VASP, 4 runs (100 atoms): 357 to 592 s each on 16 vCPUs (AMD EPYC, Intel Xeon).", "r²SCAN+rVV10 elastic constants in VASP, 6 runs (100 atoms): 627 to 1,098 s each on 16 vCPUs (AMD EPYC, Intel Xeon).", "HSE06 levels in VASP, 4 runs (100 atoms): 173 to 287 s each on 16 vCPUs (AMD EPYC, Intel Xeon).", "r²SCAN optical spectrum in VASP, 4 runs (100 atoms): 446 to 1,291 s each on 16 vCPUs (AMD EPYC, Intel Xeon)."]}